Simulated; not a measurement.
{"formula": "C18H18Cu3N18Na2O6", "space_group": "P-1", "property": "one free layer's structure and bands, and the energy to peel it off the crystal", "method": {"name": "r²SCAN+rVV10, with HSE06 for the gap that is marked so", "program": "dft", "known_error": "Layers with moments or a Hubbard U are all but untested against measurement, and in our tests of r²SCAN+rVV10 on others its exfoliation energies lay within the wide scatter of measurements for three crystals and 35% under the one measurement for a fourth, the gaps of 11 monolayers were on average a fifth narrower than tunnelling spectra give on a substrate (which itself narrows them), and the ionisation energies of three dichalcogenides were within 0.15 eV of the usual values on a substrate, so that with the narrow gaps their affinities came out 0.4 to 0.6 eV too large, while wide-gap BN's ionisation energy was 1.5 eV too small. Those tests were all without HSE06."}, "notes": ["Energies are for each Å² that the layer has in the crystal.", "Here k is in the reciprocal vectors of the layer's cell.", "The layer's values leave out spin–orbit coupling.", "The free layer keeps the order of spins that it has within the crystal, and no other was tried.", "The shortest contact between the crystal's layers is H–H.", "The layer was relaxed with about 14 Å of vacuum between its images, keeping its symmetry, and wasn't tested for distortions or unstable vibrations. Its cell is converged to about 0.3% by its stress, with any steps made between relaxations in fixed cells.", "The space group and the ground state are the bulk crystal's, as are the sizes of the errors in the later notes, though their warnings about the method hold for the layer too.", "The remaining notes are on the crystal's structure and ground state.", "r²SCAN makes azides too stable beside N₂. So an azide can seem stable though the real one would release energy by giving off N₂.", "Without a U, the gap in r²SCAN+rVV10 of a compound with moments on an open d shell can be several times too narrow.", "r²SCAN+rVV10 can choose the wrong magnetic order, or give one to a crystal that really has none."], "caution": "Some of these results are doubtful; see the notes after them.", "structure": {"free_layer": {"layer_group_in_its_standard_setting": "p-1", "cell": {"a": 8.727, "b": 9.005, "gamma": 110.83}, "columns": ["element", "x", "y", "height_Å", "moment_within_its_sphere_μB"], "atoms": [["Na", 0.3617, 0.0322, -1.343, 0.0], ["Na", 0.6383, 0.9678, 1.343, 0.0], ["Cu", 0.0735, 0.4062, -0.96, 0.51], ["Cu", 0.0, 0.0, 0.0, 0.68], ["Cu", 0.9265, 0.5938, 0.96, 0.51], ["C", 0.3739, 0.7716, -3.798, 0.0], ["C", 0.54, 0.9011, -3.662, 0.0], ["C", 0.0321, 0.5827, -3.627, 0.0], ["C", 0.861, 0.5001, -3.566, 0.0], ["C", 0.1039, 0.72, -2.902, 0.01], ["C", 0.7654, 0.5555, -2.773, 0.0], ["C", 0.0084, 0.7796, -2.039, 0.0], ["C", 0.836, 0.6946, -1.988, 0.0], ["C", 0.7301, 0.7428, -1.156, 0.0], ["C", 0.2699, 0.2572, 1.156, 0.0], ["C", 0.164, 0.3054, 1.988, 0.0], ["C", 0.9916, 0.2204, 2.039, 0.0], ["C", 0.2346, 0.4445, 2.773, 0.0], ["C", 0.8961, 0.28, 2.902, 0.01], ["C", 0.139, 0.4999, 3.566, 0.0], ["C", 0.9679, 0.4173, 3.627, 0.0], ["C", 0.46, 0.0989, 3.662, 0.0], ["C", 0.6261, 0.2284, 3.798, 0.0], ["O", 0.2663, 0.8098, -2.883, 0.0], ["O", 0.0859, 0.9051, -1.35, 0.06], ["O", 0.7689, 0.8597, -0.38, 0.05], ["O", 0.2311, 0.1403, 0.38, 0.05], ["O", 0.9141, 0.0949, 1.35, 0.06], ["O", 0.7337, 0.1902, 2.883, 0.0], ["N", 0.9658, 0.1195, -3.871, 0.04], ["N", 0.9745, 0.1584, -2.772, -0.01], ["N", 0.3731, 0.2583, -2.669, 0.04], ["N", 0.3306, 0.3525, -2.163, -0.01], ["N", 0.2936, 0.4547, -1.648, 0.03], ["N", 0.9787, 0.1912, -1.597, 0.04], ["N", 0.612, 0.181, -0.229, 0.04], ["N", 0.7335, 0.2876, -0.181, 0.0], ["N", 0.8602, 0.3962, -0.136, 0.03], ["N", 0.1398, 0.6038, 0.136, 0.03], ["N", 0.2665, 0.7124, 0.181, 0.0], ["N", 0.388, 0.8191, 0.229, 0.04], ["N", 0.0213, 0.8088, 1.597, 0.04], ["N", 0.7064, 0.5453, 1.648, 0.03], ["N", 0.6694, 0.6475, 2.163, -0.01], ["N", 0.6269, 0.7417, 2.669, 0.04], ["N", 0.0255, 0.8416, 2.772, -0.01], ["N", 0.0342, 0.8805, 3.871, 0.04], ["H", 0.3252, 0.7669, -4.812, 0.0], ["H", 0.6297, 0.8766, -4.298, 0.0], ["H", 0.1064, 0.5367, -4.252, 0.0], ["H", 0.8073, 0.3927, -4.148, 0.0], ["H", 0.5351, 0.0162, -3.954, 0.0], ["H", 0.3774, 0.655, -3.534, 0.0], ["H", 0.6343, 0.4921, -2.715, 0.0], ["H", 0.5844, 0.9091, -2.633, 0.0], ["H", 0.5989, 0.6687, -1.205, 0.01], ["H", 0.4011, 0.3313, 1.205, 0.01], ["H", 0.4156, 0.0909, 2.633, 0.0], ["H", 0.3657, 0.5079, 2.715, 0.0], ["H", 0.6226, 0.345, 3.534, 0.0], ["H", 0.4649, 0.9838, 3.954, 0.0], ["H", 0.1927, 0.6073, 4.148, 0.0], ["H", 0.8936, 0.4633, 4.252, 0.0], ["H", 0.3704, 0.1234, 4.298, 0.0], ["H", 0.6748, 0.2331, 4.812, 0.0]], "relaxed_in": "r²SCAN+rVV10"}, "bulk_crystal": {"cell": {"a": 8.945, "b": 9.205, "c": 10.497, "alpha": 62.95, "beta": 69.78, "gamma": 66.97}, "sites": [["Na", "2i", 0.3253, 0.8979, 0.1411], ["Cu", "1a", 0, 0, 0], ["Cu", "2i", 0.0485, 0.549, 0.102], ["C", "2i", 0.0352, 0.1408, 0.3088], ["C", "2i", 0.0409, 0.8764, 0.7811], ["C", "2i", 0.0508, 0.7522, 0.615], ["C", "2i", 0.2095, 0.7809, 0.7881], ["C", "2i", 0.2182, 0.6589, 0.623], ["C", "2i", 0.2912, 0.0529, 0.3876], ["C", "2i", 0.2954, 0.7887, 0.8753], ["C", "2i", 0.2959, 0.6734, 0.7066], ["C", "2i", 0.4634, 0.9392, 0.3566], ["O", "2i", 0.05, 0.0237, 0.1486], ["O", "2i", 0.1962, 0.0467, 0.3047], ["O", "2i", 0.2387, 0.8721, 0.9569], ["N", "2i", 0.0638, 0.2658, 0.8294], ["N", "2i", 0.1028, 0.2891, 0.7011], ["N", "2i", 0.1403, 0.3969, 0.9893], ["N", "2i", 0.1448, 0.3028, 0.5805], ["N", "2i", 0.2509, 0.4704, 0.1722], ["N", "2i", 0.2697, 0.2919, 0.9815], ["N", "2i", 0.272, 0.5453, 0.2294], ["N", "2i", 0.2992, 0.6136, 0.2844], ["N", "2i", 0.3937, 0.1886, 0.9734], ["H", "2i", 0.0086, 0.2614, 0.4517], ["H", "2i", 0.2324, 0.0083, 0.5035], ["H", "2i", 0.283, 0.577, 0.5607], ["H", "2i", 0.2904, 0.1845, 0.3527], ["H", "2i", 0.4266, 0.7134, 0.8698], ["H", "2i", 0.4241, 0.6017, 0.7131], ["H", "2i", 0.4611, 0.8086, 0.3916], ["H", "2i", 0.4558, 0.0639, 0.5841], ["H", "2i", 0.4806, 0.0152, 0.7598]], "relaxed_in": "r²SCAN+rVV10", "starting_structure": "a measured one from the Crystallography Open Database"}}, "values": {"exfoliation_energy_meV_per_Å2": 14.1, "exfoliation_energy_meV_per_atom": 16, "layer_band_gap_eV": 1.04, "layer_gap_is_direct": null, "layer_least_direct_gap_within_one_spin_eV": 1.13, "layer_least_direct_gap_at": "k = (0.5, −0.5)", "layer_band_gap_hse06_eV": 2.33, "layer_ionisation_energy_eV": 5.34, "layer_electron_affinity_eV": 4.31, "layer_magnetic_order": "ferromagnetic", "layer_net_moment_μB_per_formula_unit": 3.0, "layer_thickness_between_outermost_nuclei_Å": 9.62, "layer_strain_when_freed_percent": {"least": -3.6, "greatest": 0.5}, "layer_spacing_in_the_crystal_Å": 9.15, "shortest_contact_between_layers_Å": 2.31}, "ground_state": {"method": "r²SCAN+rVV10", "program": "dft", "energy_above_hull_meV_per_atom": 374, "magnetic_order": "ferromagnetic", "kind_of_order_is_decided_in_this_method": false}, "notes_on_the_results": {"notes": ["The layer changes its shape when it's freed, with atoms moving by up to 0.5 Å.", "The layer's gap comes out indirect, with its valence top at Γ and its conduction bottom at a point near k = (0.38, −0.13), but by under 0.1 eV, too little for the method to settle.", "In HSE06, by the DFT code, at the same positions and without spin–orbit coupling, the layer's gap is 2.33 eV. The crystal's gap in HSE06 is 2.16 eV.", "The remaining notes are on the crystal's structure and ground state.", "The magnetic order is undecided, since the lowest states are too close to rank with confidence."]}, "run_times": {"this_property": ["r²SCAN+rVV10 single point, 16 runs (65 atoms, spin-polarised): from 35 s (9 k-points, cell with vacuum) to 97 s (4×4×4 k-mesh) on 16 vCPUs (AMD EPYC), summing to 19 min.", "r²SCAN+rVV10 relaxation in a fixed cell, 13 runs (65 atoms, spin-polarised): from 68 s (16 k-points, cell with vacuum, 5 steps) to 4.6 min (16 k-points, cell with vacuum, 24 steps) on 16 vCPUs (AMD EPYC), summing to 40 min.", "r²SCAN+rVV10 single point with band energies, 2 runs (65 atoms, 9 k-points, spin-polarised, cell with vacuum): 1.7 min (bands at 38 k-points) and 1.8 min (bands at 43 k-points) on 16 vCPUs (AMD EPYC).", "HSE06 single point with band energies, 2 runs (65 atoms, spin-polarised): 74 s (12 k-points, bands at 3 k-points) and 1.8 min (4 k-points, bands at 2 k-points, cell with vacuum) on 32 vCPUs (AMD EPYC).", "Together these used 18 vCPU-hours."]}}